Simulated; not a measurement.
{"formula": "Pb3O4", "space_group": "P4_2/mbc", "property": "surface energy and band edges", "of": {"face": "(1 1 0)", "termination": "Pb, with O at 0.88 Å beneath it as cut"}, "method": {"name": "r²SCAN on a slab, with HSE06 for the band edges that are marked so", "program": "dft", "known_error": "In our tests on ten faces, ionisation energies were on average 0.4 eV off in HSE06 and 0.8 in r²SCAN, and up to 1.1 and 1.7 too low (MgO), and seven faces' affinities 0.3 and 0.4 eV off on average, and up to 0.9 and 1.2; the surface energy is untested."}, "notes": ["The cut breaks 4.8 Pb–O (2.33 Å) bonds per nm², for the two new faces together.", "The slab is bare and stoichiometric. A learned potential (PET-OMat) chose its cut and starting positions, from which r²SCAN relaxed it, with its middle held. A reconstruction may have been missed.", "The remaining notes are on the crystal's structure and ground state.", "The gap in r²SCAN is typically 20 to 30% too narrow, by our tests."], "structure": {"cell": {"a": 8.903, "c": 6.629}, "sites": [["Pb", "4d", 0, 0.5, 0.25], ["Pb", "8h", 0.1453, 0.1641, 0], ["O", "8g", 0.329, 0.829, 0.25], ["O", "8h", 0.0946, 0.6341, 0]], "relaxed_in": "r²SCAN", "starting_structure": "a measured one from the Crystallography Open Database", "slab": {"atoms": 84, "thickness_A": 18.9, "surface_cell": {"a": 6.63, "b": 12.59, "gamma": 90.0}}}, "values": {"surface_energy_J_per_m2": 0.29, "ionisation_energy_eV": 5.01, "electron_affinity_eV": 3.48, "ionisation_energy_hse06_eV": 5.33, "electron_affinity_hse06_eV": 3.24, "gap_at_face_eV": 1.53, "tensile_surface_stress_averaged_over_directions_N_per_m": 0.1, "outer_atoms_move_out_from_slab_middle_A": {"Pb": -0.4}}, "ground_state": {"method": "r²SCAN", "program": "dft", "energy_above_hull_meV_per_atom": 0, "magnetic_order": "none"}, "notes_on_the_results": {"notes": ["The values leave out spin–orbit coupling, which takes the crystal's gap from 1.53 to 1.48 eV, and can move both band edges.", "The remaining notes are on the crystal's structure and ground state.", "The crystal's relaxation began in space group Pbam with 28 atoms in the primitive cell, and ended within 0.03 Å of the higher symmetry of space group P4_2/mbc."]}, "run_times": {"this_property": ["The learned potential PET-OMat, first guess at the structure, which DFT may not use (28 atoms): 8 s on 4 vCPUs (Intel Xeon).", "The learned potential PET-OMat, screening and relaxations of candidate slabs, 3 runs (at most 128 atoms): from 1.8 min (1 face) to 12 min (12 faces) on 16 vCPUs, summing to 19 min.", "r²SCAN relaxation in a fixed cell, 5 runs (cell with vacuum): from 3.1 min (56 atoms, 6 k-points, 5 steps) to 8.8 min (84 atoms, 6 k-points, 7 steps) on 16 vCPUs, summing to 28 min.", "r²SCAN single point, 6 runs (cell with vacuum): from 53 s (56 atoms, 8 k-points) to 73 min (140 atoms, 8 k-points) on 16 vCPUs (AMD EPYC), summing to 85 min.", "r²SCAN single point, 5 runs: from 18 s (28 atoms, 32 k-points) to 2.1 min (56 atoms, 4 k-points, cell with vacuum) on 4 vCPUs (AMD EPYC), summing to 4.3 min.", "r²SCAN single point with band energies, 2 runs (84 atoms, cell with vacuum): 5.0 min (8 k-points, bands at 14 k-points) and 11 min (12 k-points, bands at 16 k-points) on 16 vCPUs (AMD EPYC).", "r²SCAN single point with band energies (28 atoms, 16 k-points, bands at 1 k-point): 15 s on 4 vCPUs (AMD EPYC).", "HSE06 single point, 3 runs: from 4.7 min (28 atoms, 16 k-points) to 38 min (56 atoms, 2 k-points, cell with vacuum) on 16 vCPUs, summing to 62 min.", "Together these used 56 vCPU-hours.", "These runs were for 3 cuts of its faces together."]}}